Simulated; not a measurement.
{"material": "amorphous SiO₂/largely crystalline HfO₂ with an oxide layer of 75% Ba and 25% V", "family": "dipole layers between amorphous silica and largely crystalline hafnia", "design": {"dopant": "V", "codopant": "Ba", "share": 75}, "added_cations_1e14_per_cm2": {"Ba": 5.44, "V": 1.81}, "method": "Learned potentials made this structure. NEP89 quenched the two films, and PET-MAD relaxed them, and then, with every mass set to 25 u, melted the middle of the stack at 5000 K, held it at 3200 K for 4.5 ps, cooled it to 1400 K in 9 ps and then to 100 K, and relaxed it. r²SCAN at 500 eV (PAW, Γ point, dipole correction) then relaxed it for up to 12 steps, towards 0.12 eV/Å. Atoms tagged 0 stayed where the potentials put them, and those tagged 2 moved as one body. The undoped stacks' and crystalline oxides' values were calculated beforehand in the DFT code, with the same PAW files. A threshold shift is the vacuum step of a blank, which is the same stack with a layer of HfO₂, less this stack's.", "check_against_measurements": "This method missed its check: for six elements, differences between mean shifts were 0.32 V off, where 0.25 was allowed and predicting no change gives 0.44. That supports a large change's direction, and not its size. The other quantities are unchecked. No measured shift was compared for Ba. No measured shift was compared for V.", "limits": "There is no silicon channel, gate metal or fixed charge, and the layer was put at the interface by hand. The potentials have no explicit long-range electrostatics. PET-MAD's energies favour large dipoles more than r²SCAN's do, so it probably exaggerates differences between layers. The slab's free faces can set its gap. The melt's height is fixed by an assumed volume for each oxide, which the added thickness mostly repeats.", "note": "This is one small glass. Its step scatters from glass to glass by 0.6 to 1.2 V, depending on the layer, so only the mean of many is a prediction. A state's shares are as the DFT code divides it among the atoms, and another division would give other shares.", "zero_of_the_shifts": "The blank only adds HfO₂ to HfO₂, which should shift nothing, yet its vacuum step lies 0.26 ± 0.05 V from that of the stack with no layer, for an unknown cause. So the zero of these shifts is unsure by about that much, and those from the blank were mostly more negative than the measured ones.", "threshold_shift_of_all_cells_V": {"mean": -1.229, "standard_error": 0.091, "cells": 128, "mean_from_the_stack_with_no_layer": -0.965}, "r2SCAN": {"vacuum_step_hafnia_less_silica_eV": 0.621, "slab_gap_eV": 2.24, "highest_filled_state_shares": {"O": 0.95, "Si": 0.0, "Hf": 0.05, "Ba": 0.0, "V": 0.0}, "lowest_empty_state_shares": {"O": 0.29, "Si": 0.01, "Hf": 0.01, "Ba": 0.01, "V": 0.68}, "threshold_shift_V": -2.191, "largest_force_left_eV_per_angstrom": 0.059, "dopants": {"Ba": {"effective_coordination_number": 5.32, "oxygen_bond_angstrom": 2.668, "share_of_its_oxygens_on_Si": 0.52, "share_of_its_oxygens_on_Hf": 0.44}, "V": {"effective_coordination_number": 3.72, "oxygen_bond_angstrom": 1.702, "share_of_its_oxygens_on_Si": 0.12, "share_of_its_oxygens_on_Hf": 0.38}}, "Si_O_Si_bridges": 43, "oxygens_on_one_Si": 10, "O_O_bonds": 0}, "structure_from_the_learned_potentials": {"cell_angstrom": [10.5, 10.5, 30.0], "elements": "O Si Si O O Si Si O O Si O O O O O O Si Si O O O O O Si O O O O O Si O O Si Si Si O O O O O Si O Si O O Si O Si O O O O O O Si Si Si O Si O Si O O O O O Si Si Si O O O O O O O Hf O O Hf Hf O Hf O Hf O O Hf O O O Hf O O Hf O Hf O O Hf O O O O Hf O O O Hf Hf O O O Hf O Hf O Hf O O O Hf O Hf O Hf O O O Hf O O Hf O O Hf O Hf O O O Hf O O Ba Ba O Ba O V O O O O O V O Ba O Ba Ba O O", "tags": "0111011010010010000011001111000001011000110100110100011000110100110110001221211212112121121222211112112222122112222121112112211212111221221121221111111111111111111", "positions_angstrom": [[3.617, 1.126, 7.458], [0.177, 10.004, 12.497], [7.83, 3.35, 10.91], [8.799, 2.114, 10.39], [2.63, 7.328, 5.631], [2.269, 3.06, 13.618], [0.032, 3.962, 15.12], [6.095, 4.151, 5.868], [5.846, 6.266, 10.865], [1.507, 3.139, 6.254], [9.418, 0.23, 6.085], [1.758, 8.109, 10.045], [2.141, 4.634, 6.015], [0.182, 6.115, 6.077], [6.304, 3.066, 10.235], [10.441, 2.784, 5.922], [6.279, 2.517, 6.058], [1.749, 6.162, 6.407], [7.219, 9.412, 6.936], [8.988, 1.961, 8.008], [4.839, 8.88, 13.801], [8.374, 4.912, 10.528], [2.459, 2.173, 5.357], [8.832, 9.543, 7.038], [4.104, 0.274, 12.038], [4.472, 8.462, 11.08], [6.664, 9.49, 12.08], [0.683, 3.426, 13.641], [9.32, 8.074, 6.641], [2.61, 7.685, 8.727], [4.846, 8.746, 6.398], [6.202, 2.205, 7.657], [6.778, 5.261, 6.858], [7.886, 9.367, 10.972], [9.443, 6.507, 7.013], [9.28, 9.934, 11.592], [1.374, 0.25, 11.631], [1.699, 2.822, 7.849], [9.465, 6.393, 8.644], [7.808, 2.2, 5.606], [1.202, 7.366, 11.396], [3.233, 4.368, 13.844], [3.26, 8.761, 6.174], [10.328, 6.493, 11.109], [5.09, 1.649, 5.342], [9.194, 1.832, 6.383], [2.963, 1.498, 9.894], [5.005, 9.414, 12.265], [9.324, 9.931, 8.536], [2.648, 2.483, 12.139], [3.969, 6.852, 9.04], [2.619, 8.9, 7.652], [6.53, 4.688, 8.358], [2.264, 6.42, 12.068], [2.771, 1.022, 11.441], [3.077, 2.262, 8.485], [6.088, 8.315, 7.304], [6.265, 6.781, 6.814], [9.022, 6.388, 10.164], [9.563, 2.808, 15.674], [3.602, 1.123, 5.827], [1.397, 4.202, 15.983], [8.343, 5.433, 6.514], [1.749, 6.509, 8.015], [7.45, 0.033, 9.898], [8.154, 7.758, 10.604], [5.746, 3.326, 8.735], [8.688, 0.902, 9.23], [5.189, 7.423, 10.03], [5.972, 8.356, 8.937], [3.092, 10.142, 5.324], [4.138, 3.494, 8.585], [1.819, 6.468, 21.042], [0.242, 7.886, 22.652], [0.291, 9.638, 24.607], [9.368, 9.882, 20.518], [1.657, 9.636, 23.132], [3.217, 2.624, 17.514], [1.719, 8.831, 16.212], [6.905, 2.629, 23.151], [8.294, 7.97, 20.526], [5.494, 0.884, 22.662], [5.86, 4.707, 20.249], [1.278, 1.551, 18.772], [9.497, 4.38, 24.243], [9.544, 6.342, 20.217], [8.349, 9.634, 24.672], [9.092, 4.02, 20.646], [7.797, 4.301, 19.267], [8.017, 4.379, 22.864], [5.447, 3.087, 16.271], [6.905, 6.13, 23.15], [3.092, 9.634, 24.667], [8.351, 6.133, 24.672], [1.656, 2.635, 23.13], [2.582, 5.1, 18.607], [5.944, 9.459, 18.365], [0.404, 9.727, 18.401], [6.814, 0.858, 18.826], [6.909, 9.631, 23.146], [6.924, 9.559, 21.02], [4.332, 6.136, 20.319], [5.535, 2.629, 24.623], [5.49, 4.379, 22.664], [1.655, 6.136, 23.132], [2.771, 7.886, 22.848], [7.045, 6.23, 21.061], [8.02, 7.881, 22.859], [9.495, 7.882, 24.242], [3.559, 3.82, 15.92], [7.577, 8.178, 18.702], [5.491, 7.875, 22.664], [8.35, 2.629, 24.676], [9.498, 0.883, 24.241], [5.536, 6.128, 24.623], [0.883, 6.031, 19.371], [0.24, 4.385, 22.651], [3.31, 7.884, 20.792], [7.647, 3.361, 12.49], [4.673, 8.542, 19.468], [0.293, 2.635, 24.608], [5.182, 2.086, 17.957], [7.128, 2.776, 21.092], [4.238, 4.383, 24.245], [5.535, 9.632, 24.613], [2.34, 3.155, 19.336], [9.511, 2.022, 20.444], [2.774, 0.884, 22.846], [4.549, 3.116, 19.654], [4.239, 7.882, 24.245], [9.765, 5.373, 14.864], [5.729, 5.379, 18.316], [0.631, 0.607, 20.384], [2.77, 4.388, 22.848], [0.291, 6.133, 24.609], [7.831, 0.859, 20.565], [0.245, 0.889, 22.65], [4.24, 0.882, 24.243], [2.363, 7.704, 18.816], [1.769, 2.331, 21.066], [8.022, 0.882, 22.856], [4.14, 6.464, 18.128], [3.093, 2.635, 24.659], [3.093, 6.136, 24.664], [3.909, 4.743, 11.315], [1.109, 1.002, 16.307], [0.723, 8.449, 12.542], [7.982, 5.866, 13.124], [2.808, 2.101, 14.78], [1.141, 8.428, 17.718], [6.783, 9.816, 15.702], [5.164, 8.076, 16.877], [6.885, 7.246, 14.962], [3.748, 5.787, 16.279], [4.649, 0.267, 17.572], [5.859, 8.511, 15.305], [10.334, 0.15, 13.889], [1.796, 6.656, 14.659], [1.963, 9.571, 20.982], [8.051, 1.43, 14.242], [8.08, 5.869, 17.271], [0.117, 7.017, 17.648], [0.357, 4.131, 19.541]]}, "structure_after_r2SCAN": {"cell_angstrom": [10.5, 10.5, 30.0], "elements": "O Si Si O O Si Si O O Si O O O O O O Si Si O O O O O Si O O O O O Si O O Si Si Si O O O O O Si O Si O O Si O Si O O O O O O Si Si Si O Si O Si O O O O O Si Si Si O O O O O O O Hf O O Hf Hf O Hf O Hf O O Hf O O O Hf O O Hf O Hf O O Hf O O O O Hf O O O Hf Hf O O O Hf O Hf O Hf O O O Hf O Hf O Hf O O O Hf O O Hf O O Hf O Hf O O O Hf O O Ba Ba O Ba O V O O O O O V O Ba O Ba Ba O O", "tags": "0111011010010010000011001111000001011000110100110100011000110100110110001221211212112121121222211112112222122112222121112112211212111221221121221111111111111111111", "positions_angstrom": [[3.617, 1.126, 7.458], [0.203, 10.005, 12.492], [7.838, 3.36, 10.915], [8.803, 2.117, 10.389], [2.63, 7.328, 5.631], [2.301, 3.08, 13.663], [0.01, 3.98, 15.073], [6.095, 4.151, 5.868], [5.865, 6.264, 10.844], [1.507, 3.139, 6.254], [9.418, 0.23, 6.085], [1.753, 8.116, 10.03], [2.141, 4.634, 6.015], [0.182, 6.115, 6.077], [6.319, 3.059, 10.222], [10.441, 2.784, 5.922], [6.279, 2.517, 6.058], [1.749, 6.162, 6.407], [7.219, 9.412, 6.936], [8.988, 1.961, 8.008], [4.791, 8.86, 13.803], [8.387, 4.912, 10.528], [2.459, 2.173, 5.357], [8.832, 9.543, 7.038], [4.12, 0.267, 12.01], [4.475, 8.455, 11.08], [6.66, 9.468, 12.08], [0.715, 3.434, 13.619], [9.32, 8.074, 6.641], [2.61, 7.685, 8.727], [4.846, 8.746, 6.398], [6.202, 2.205, 7.657], [6.778, 5.261, 6.858], [7.897, 9.365, 10.994], [9.443, 6.507, 7.013], [9.294, 9.945, 11.594], [1.383, 0.269, 11.622], [1.699, 2.822, 7.849], [9.465, 6.393, 8.644], [7.808, 2.2, 5.606], [1.222, 7.359, 11.388], [3.256, 4.402, 13.877], [3.26, 8.761, 6.174], [10.358, 6.484, 11.089], [5.09, 1.649, 5.342], [9.194, 1.832, 6.383], [2.956, 1.526, 9.902], [4.999, 9.397, 12.284], [9.324, 9.931, 8.536], [2.704, 2.477, 12.19], [3.969, 6.852, 9.04], [2.619, 8.9, 7.652], [6.53, 4.688, 8.358], [2.299, 6.426, 12.045], [2.785, 1.037, 11.456], [3.077, 2.262, 8.485], [6.088, 8.315, 7.304], [6.265, 6.781, 6.814], [9.036, 6.387, 10.176], [9.568, 2.804, 15.62], [3.602, 1.123, 5.827], [1.35, 4.262, 15.961], [8.343, 5.433, 6.514], [1.749, 6.509, 8.015], [7.459, 0.027, 9.909], [8.178, 7.765, 10.604], [5.746, 3.326, 8.735], [8.687, 0.901, 9.239], [5.184, 7.424, 10.032], [5.972, 8.356, 8.937], [3.092, 10.142, 5.324], [4.138, 3.494, 8.585], [1.608, 6.542, 21.077], [0.009, 7.982, 22.692], [0.058, 9.733, 24.647], [9.192, 9.969, 20.594], [1.424, 9.732, 23.172], [3.108, 2.687, 17.556], [1.625, 8.849, 16.227], [6.672, 2.725, 23.191], [8.174, 8.06, 20.614], [5.261, 0.98, 22.702], [5.67, 4.795, 20.325], [1.15, 1.611, 18.808], [9.264, 4.476, 24.283], [9.382, 6.443, 20.217], [8.116, 9.729, 24.712], [8.938, 4.124, 20.691], [7.64, 4.386, 19.324], [7.784, 4.475, 22.904], [5.37, 3.181, 16.38], [6.672, 6.226, 23.19], [2.859, 9.73, 24.707], [8.118, 6.229, 24.712], [1.423, 2.731, 23.17], [2.433, 5.178, 18.625], [5.841, 9.536, 18.637], [0.189, 9.777, 18.333], [6.71, 0.989, 18.892], [6.676, 9.727, 23.186], [6.686, 9.655, 20.96], [4.124, 6.188, 20.391], [5.302, 2.725, 24.663], [5.257, 4.474, 22.704], [1.422, 6.232, 23.172], [2.538, 7.982, 22.888], [6.873, 6.315, 21.107], [7.787, 7.977, 22.899], [9.262, 7.978, 24.282], [3.504, 3.915, 16.009], [7.462, 8.246, 18.778], [5.258, 7.971, 22.704], [8.117, 2.725, 24.716], [9.265, 0.978, 24.281], [5.303, 6.223, 24.663], [0.72, 6.099, 19.375], [0.007, 4.48, 22.691], [3.079, 7.949, 20.857], [7.626, 3.374, 12.484], [4.444, 8.513, 19.479], [0.06, 2.731, 24.648], [5.066, 2.14, 18.042], [6.925, 2.861, 21.14], [4.006, 4.479, 24.285], [5.302, 9.727, 24.653], [2.202, 3.229, 19.375], [9.34, 2.126, 20.455], [2.541, 0.979, 22.886], [4.38, 3.177, 19.718], [4.006, 7.978, 24.285], [9.74, 5.379, 14.776], [5.551, 5.468, 18.396], [0.462, 0.718, 20.428], [2.537, 4.484, 22.888], [0.058, 6.229, 24.649], [7.675, 0.984, 20.639], [0.012, 0.985, 22.69], [4.007, 0.978, 24.283], [2.142, 7.787, 18.865], [1.576, 2.425, 21.098], [7.789, 0.978, 22.896], [4.001, 6.585, 18.213], [2.86, 2.73, 24.699], [2.86, 6.232, 24.704], [3.958, 4.731, 11.401], [1.106, 1.034, 16.347], [0.74, 8.452, 12.516], [7.915, 5.886, 13.177], [2.836, 2.151, 14.841], [0.96, 8.47, 17.708], [6.804, 9.855, 15.523], [5.207, 8.211, 16.967], [6.801, 7.24, 15.014], [3.668, 5.904, 16.328], [4.573, 0.298, 17.697], [5.825, 8.556, 15.351], [10.368, 0.132, 13.89], [1.749, 6.697, 14.686], [1.756, 9.663, 21.02], [8.098, 1.397, 14.219], [7.905, 5.988, 17.364], [-0.036, 7.04, 17.614], [0.2, 4.214, 19.583]]}, "run_times": ["melt and quench of 2 cells with the learned potential PET-MAD, 64 runs (163 atoms): 2,195 to 5,053 s each on 4 vCPUs (AMD EPYC, Intel Xeon).", "r²SCAN relaxation, 128 runs (163 atoms): 127 to 901 s each on 16 vCPUs (AMD EPYC, Intel Xeon).", "HSE06 single point, 4 runs (163 atoms): 440 to 866 s each on 16 vCPUs (AMD EPYC, Intel Xeon)."]}